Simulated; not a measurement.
{"formula": "MgIn2F8", "space_group": "C2/m", "property": "orbital make-up of the electronic states", "method": {"name": "r²SCAN, with Löwdin's projections of the states", "program": "our DFT code", "known_error": "In our tests on 61 crystals, our DFT code and VASP agreed within 0.05 eV on a centre and 1 point on a share nine times in ten, but another choice of orbitals often changes a share by 10 to 60% of itself, and typically moves a centre by 0.1 eV, or by 0.3 for an early metal's d and 0.7 for a metal's p."}, "notes": ["Our DFT code projects the states on free atoms' orbitals, made orthogonal by Löwdin's method, and our own script averages over energy, so counts and shares are approximate.", "A shell's centre is the mean energy of the middle 80% of its filled states, over all its element's atoms, and its marks are the means around their 10% and 90% points. Its count includes its share of the bonds, so a formally empty shell has one too.", "What a shell has below the lowest energy that is counted, as in the 2s bands of N, O and F, is left out, so its count can be short.", "Energies are from the valence-band top, and states are counted down to −12 eV, or −17 for In 5s. A shell may have gaps between its marks, so its centre is a mean and needn't be a level. Weight in a distant band can pull a mark far out, and the centre too.", "The shares of the highest filled and the lowest empty state are means over any states that are degenerate with them. Those within 0.3 eV can differ, since a flatter band nearby can outweigh that state.", "The rest of the states lies in shells that aren't named, such as most elements' outer s, or in no orbital, as between the atoms. Most metals' empty p shells aren't projected on, so their neighbours' counts and shares take in part of that weight.", "These states are calculated without spin–orbit coupling, which would split In 5p.", "The remaining notes are on the crystal's structure and ground state.", "The gap of a halide in r²SCAN is typically 25 to 35% too narrow, by our tests."], "values": {"filled_shells": {"In 5s": {"electrons_per_atom": 0.4, "centre_eV": -4.39, "lower_mark_eV": -4.9, "upper_mark_eV": -3.4}, "In 5p": {"electrons_per_atom": 0.5, "centre_eV": -2.75, "lower_mark_eV": -3.5, "upper_mark_eV": -1.6}, "F 2p": {"electrons_per_atom": 5.7, "centre_eV": -1.6, "lower_mark_eV": -3.7, "upper_mark_eV": -0.3}}, "shares_within_0.3_eV_of_the_valence_band_top_percent": {"F 2p": 99, "the rest": 1}, "shares_within_0.3_eV_of_the_conduction_band_bottom_percent": {"In 5s": 59, "F 2p": 10, "In 5p": 3, "the rest": 28}, "shares_of_the_highest_filled_state_percent": {"F 2p": 100}, "shares_of_the_lowest_empty_state_percent": {"In 5s": 60, "F 2p": 8, "In 5p": 1, "the rest": 31}}, "structure": {"cell": {"a": 8.786, "b": 6.647, "c": 4.844, "beta": 106.1}, "sites": [["Mg", "2a", 0, 0, 0], ["In", "4i", 0.3212, 0, 0.5779], ["F", "4i", 0.1472, 0, 0.7768], ["F", "4i", 0.4294, 0, 0.2357], ["F", "8j", 0.1439, 0.1943, 0.2746]], "relaxed_in": "r²SCAN", "starting_structure": "a calculated one from the Alexandria database"}, "ground_state": {"method": "r²SCAN", "program": "our DFT code", "energy_above_hull_meV_per_atom": 22, "magnetic_order": "none"}, "run_times": {"this_property": ["Our DFT code, r²SCAN single point with density of states (11 atoms, 150 k-points, 1,452-point k-mesh for the density of states): 15 s on 16 vCPUs (AMD EPYC)."]}}